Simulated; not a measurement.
{"series": "Selective deposition: Hf(NO₃)₄ [tetrakis(nitrato)hafnium], with no inhibitor, on two surfaces. The first is bare Cu(111), and the second is each member in turn", "what_changes": "the second surface", "about": "These values are gathered from the members' own records, and the series may have further members that aren't given here. A pair of members is compared in the methods that have both. The methods disagree on it if two put it in opposite orders, each by more than any stated margin, and it's otherwise too close to tell if one is within that margin. Signs are counted likewise. A percentage is null where the mean size is within the margin. Agreement between methods doesn't show that they're right.", "quantities": [{"quantity": "the precursor's binding energy on the first clean surface less that on the second, in eV, which is negative where the first binds it more strongly", "methods_and_checks": ["Plane-wave PAW DFT, on periodic slabs. Learned potentials quenched any glass and proposed the poses and paths, and r²SCAN+rVV10 refined the lowest, so it gives the structures, bond lengths and charges. The other functionals' energies are single points on those structures, with hybrids only where the slab has a gap. A lower pose or path may exist, and only a few sorts of first reaction were searched. This method's transition states missed our check against measurements: r²SCAN+rVV10 put 18 of 19, mostly of small molecules on silicon and metals, lower against the gas than experiments do, and was off by 0.38 eV on average (76% of their mean size, or 3.7 decades in a rate at 250 °C), and rev-vdW-DF2 by 0.30 eV (59%). A second check judged r²SCAN+rVV10's mean errors by pass marks that we fixed beforehand. Its measurements are mostly of small molecules, and its desorptions mostly of weakly bound ones, near 200 K. The 55 free-energy barriers to desorption from metals were 22% off, mostly too high, which passes, but is no better than guessing one value for all (rev-vdW-DF2 was 30% off, mostly too low, and misses). Without Au and Ag r²SCAN+rVV10's error is 32%, which would miss. The 31 on bare oxides and graphite were 18% off, which passes (rev-vdW-DF2 was 29% off, and misses). The 20 prefactors of desorption were 1.5 decades off, mostly too high, which only just passes, but is no better than guessing one value for all. The 16 free-energy barriers to a first reaction on metals were 26% off, mostly too low, which misses (rev-vdW-DF2 was 26% off, mostly too low, and misses). The 14 free-energy barriers to a layer's decomposition on metals were 51% off, mostly too high, which misses, and is no better than guessing one value for all (rev-vdW-DF2 was 50% off, and misses). The worst was four times too high, in a perfect layer that left its fragments no free site, and 3 more layers gave no value. The 10 chances that a precursor reacts at a collision were 4.2 decades off, too high in 8, which misses, and is no better than guessing one value for all (rev-vdW-DF2 was 4.0 decades off, too high in 8, and misses). About half of those references are our estimates from the dose that saturates a face, whereas the calculation is for its best site. The 12 chances that H₂ or CH₄ reacts at a collision with a metal were 1.6 decades off, too high in 12, which passes (rev-vdW-DF2 was 1.0 decades off, too high in 10, and passes). The 43 full layers' densities were 27% off, which misses. On metals the outcome was right for 42 of 43 molecules that react on heating, and 18 of 27 that leave whole, which misses. Another 5 of its slowest cases hadn't ended. No rate was checked for a precursor of Mo, Ru or Hf, on a native oxide, or for any precursor on a layer. These are calculated steps on ideal slabs, and no forecast of whether or where a film grows, even where the methods agree. A rule that we built on such steps called 22 of 50 published cases of selective deposition rightly (44%), where always saying “no selectivity” gets 25."], "members": [{"member": "AlN(0001), with NH₂ on three in four of the top Al atoms and NH₃ on the rest", "note": "Its binding on Cu(111) has these doubts. The bound molecule has a bond far longer than in the gas (N–O, by 22%), so it's only loosely called whole. Its binding on AlN has these doubts. The bound molecule has a bond far longer than in the gas (Hf–O, by 96%), so it's only loosely called whole. Its binding, and the barriers that count from it, are those of a molecule that has already opened or partly come apart.", "r²SCAN+rVV10": -0.54, "rev-vdW-DF2": -0.14, "optB88-vdW": -0.1}, {"member": "amorphous Al₂O₃ with 7.2 OH per nm²", "note": "Its binding on Cu(111) has these doubts. The bound molecule has a bond far longer than in the gas (N–O, by 22%), so it's only loosely called whole. Its binding on Al₂O₃ has these doubts. One of the face's protons moved to, or well towards, another atom under the bound molecule. The binding includes that, and no barrier to it was searched for.", "r²SCAN+rVV10": 0.91, "rev-vdW-DF2": 1.3, "optB88-vdW": 1.31}, {"member": "amorphous HfO₂ with 6.7 OH per nm²", "note": "Its binding on Cu(111) has these doubts. The bound molecule has a bond far longer than in the gas (N–O, by 22%), so it's only loosely called whole. Its binding on HfO₂ has these doubts. The lowest pose, at -2.86 eV in r²SCAN+rVV10, has one of the molecule's own bonds open. It isn't taken as the bound molecule, as a reaction's path opens such a bond on its way. That can be easy, and a molecule that settles in that pose is held more firmly, and may face higher barriers, than is given. No result was reached for scission of its Hf–NO₃ bond, which might be fast.", "r²SCAN+rVV10": 1.07, "rev-vdW-DF2": 1.33, "optB88-vdW": 1.36}, {"member": "amorphous SiO₂ with 4.1 OH per nm²", "note": "Its binding on Cu(111) has these doubts. The bound molecule has a bond far longer than in the gas (N–O, by 22%), so it's only loosely called whole.", "r²SCAN+rVV10": 0.12, "rev-vdW-DF2": 0.62, "optB88-vdW": 0.68}, {"member": "amorphous TiO₂ with 4.1 OH per nm²", "note": "Its binding on Cu(111) has these doubts. The bound molecule has a bond far longer than in the gas (N–O, by 22%), so it's only loosely called whole.", "r²SCAN+rVV10": 0.36, "rev-vdW-DF2": 0.73, "optB88-vdW": 0.7}, {"member": "hydroxylated monoclinic ZrO₂(-111), with 4.5 bridging OH per nm²", "note": "Its binding on Cu(111) has these doubts. The bound molecule has a bond far longer than in the gas (N–O, by 22%), so it's only loosely called whole. Its binding on ZrO₂ has these doubts. The face has rearranged under the bound molecule, in that 1 of its Zr–O bonds parted. The binding includes that, and no barrier to it was searched for. The bound molecule has a bond far longer than in the gas (Hf–O, by 63%), so it's only loosely called whole. Its binding, and the barriers that count from it, are those of a molecule that has already opened or partly come apart.", "r²SCAN+rVV10": 2.27, "rev-vdW-DF2": 2.42, "optB88-vdW": 2.46}, {"member": "methylated amorphous SiO₂ (a model of SiOCH), with 2.8 Si–CH₃ and 1.4 OH per nm²", "note": "Its binding on Cu(111) has these doubts. The bound molecule has a bond far longer than in the gas (N–O, by 22%), so it's only loosely called whole.", "r²SCAN+rVV10": -0.36, "rev-vdW-DF2": 0.14, "optB88-vdW": 0.17}, {"member": "β-Si₃N₄(0001) with 6.0 OH and 6.0 NH per nm²", "note": "Its binding on Cu(111) has these doubts. The bound molecule has a bond far longer than in the gas (N–O, by 22%), so it's only loosely called whole. Its binding on hydroxylated Si₃N₄ has these doubts. One of the face's protons moved to, or well towards, another atom under the bound molecule. The binding includes that, and no barrier to it was searched for.", "r²SCAN+rVV10": 0.39, "rev-vdW-DF2": 0.78, "optB88-vdW": 0.85}]}, {"quantity": "log₁₀ of the precursor's uptake on the first surface over that on the second, at 250 °C", "methods_and_checks": ["Plane-wave PAW DFT, on periodic slabs. Learned potentials quenched any glass and proposed the poses and paths, and r²SCAN+rVV10 refined the lowest, so it gives the structures, bond lengths and charges. The other functionals' energies are single points on those structures, with hybrids only where the slab has a gap. A lower pose or path may exist, and only a few sorts of first reaction were searched. Rates are by transition-state theory, with the precursor at 10 Pa, and some vibrations only estimated. They can't exceed the collisions, so methods that reach that limit agree whatever their barriers. The precursor's uptake is how often an empty site gains it for at least a second. Where the bound molecule stays that long, every collision is assumed to count, less any that a calculated saddle before that state turns back. Otherwise it's the collisions times the chance of its likeliest reaction that leaves its central atom there. It has a range where a product can fall back or carry that atom off, or where the whole molecule, if it ignored its neighbours, would fill most sites but leaves within a second, as the further step that uses that state up takes a second or no time. Where r²SCAN+rVV10 has a by-product leave within that second, its calculated exit is the further step, and gives no range. A method that gives a member such a range has no value for it, so the tallies leave it out, and can overstate the agreement. An H that splits off on a metal is assumed not to return. rev-vdW-DF2 and optB88-vdW are close kin, so their agreement shows little. A star marks what is bound to the surface, and ·H a molecule or ligand that has taken up a hydrogen. This method's transition states missed our check against measurements: r²SCAN+rVV10 put 18 of 19, mostly of small molecules on silicon and metals, lower against the gas than experiments do, and was off by 0.38 eV on average (76% of their mean size, or 3.7 decades in a rate at 250 °C), and rev-vdW-DF2 by 0.30 eV (59%). A second check judged r²SCAN+rVV10's mean errors by pass marks that we fixed beforehand. Its measurements are mostly of small molecules, and its desorptions mostly of weakly bound ones, near 200 K. The 55 free-energy barriers to desorption from metals were 22% off, mostly too high, which passes, but is no better than guessing one value for all (rev-vdW-DF2 was 30% off, mostly too low, and misses). Without Au and Ag r²SCAN+rVV10's error is 32%, which would miss. The 31 on bare oxides and graphite were 18% off, which passes (rev-vdW-DF2 was 29% off, and misses). The 20 prefactors of desorption were 1.5 decades off, mostly too high, which only just passes, but is no better than guessing one value for all. The 16 free-energy barriers to a first reaction on metals were 26% off, mostly too low, which misses (rev-vdW-DF2 was 26% off, mostly too low, and misses). The 14 free-energy barriers to a layer's decomposition on metals were 51% off, mostly too high, which misses, and is no better than guessing one value for all (rev-vdW-DF2 was 50% off, and misses). The worst was four times too high, in a perfect layer that left its fragments no free site, and 3 more layers gave no value. The 10 chances that a precursor reacts at a collision were 4.2 decades off, too high in 8, which misses, and is no better than guessing one value for all (rev-vdW-DF2 was 4.0 decades off, too high in 8, and misses). About half of those references are our estimates from the dose that saturates a face, whereas the calculation is for its best site. The 12 chances that H₂ or CH₄ reacts at a collision with a metal were 1.6 decades off, too high in 12, which passes (rev-vdW-DF2 was 1.0 decades off, too high in 10, and passes). The 43 full layers' densities were 27% off, which misses. On metals the outcome was right for 42 of 43 molecules that react on heating, and 18 of 27 that leave whole, which misses. Another 5 of its slowest cases hadn't ended. No rate was checked for a precursor of Mo, Ru or Hf, on a native oxide, or for any precursor on a layer. Such calculations failed our test of whether they predict a measured selectivity. A kinetic rule, which we fixed beforehand, turned their energies into a call of growth on one surface, on the other, or with no selectivity. It was right for 22 of 50 published cases (44%), where always saying “no selectivity” is right for 25. Of the 25 selective cases it got 6 and had 3 backwards, and it called 9 of the other 25 selective. Where all the functionals agreed it was right for 19 of 38. On 24 further cases it got 11, as does that same guess. This tests the slabs, the energies and that rule together, and says nothing of any one energy's accuracy. The simpler comparisons of rates that are given here weren't tested themselves, and neither they nor the methods' agreement should be read as a forecast of whether or where a film grows. Each surface is one small, ideal patch, which is taken to stay as it is. A rate is that of the most reactive site that was found, however scarce, so a face with few such sites can seem as reactive as one with many. Steps, grain boundaries, dirt, later reactions, the precursor's decomposition in the gas and the growth of nuclei are left out, so a ratio of first steps' rates isn't a film's selectivity."], "members": [{"member": "amorphous Al₂O₃ with 7.2 OH per nm²", "note": "By r²SCAN+rVV10, on Cu(111) the precursor is taken up by reacting (Hf(NO₃)₄ → HfN₄O₁₂*, with its ring open), at about 10^4 s⁻¹. On Cu(111) DFT didn't search for a barrier on the way to that path's start, so the rate may be too high. On Al₂O₃ the precursor binds by 2.4 eV and stays, and is assumed to be taken up at every collision, which is an upper limit, as any barrier on its way in is left out. Its calculated uptake is within tenfold on the two by all 3 methods. It's over 1 s⁻¹ on both by all 3 methods. Its binding on Cu(111) has these doubts. The bound molecule has a bond far longer than in the gas (N–O, by 22%), so it's only loosely called whole. Its reaction on Cu(111) has these doubts. Its reaction energy is that of a lower form of the product, to which no way was calculated. Its binding on Al₂O₃ has these doubts. One of the face's protons moved to, or well towards, another atom under the bound molecule. The binding includes that, and no barrier to it was searched for.", "r²SCAN+rVV10": 0.0, "rev-vdW-DF2": 0.0, "optB88-vdW": 0.0}, {"member": "amorphous HfO₂ with 6.7 OH per nm²", "note": "By r²SCAN+rVV10, on Cu(111) the precursor is taken up by reacting (Hf(NO₃)₄ → HfN₄O₁₂*, with its ring open), at about 10^4 s⁻¹. On Cu(111) DFT didn't search for a barrier on the way to that path's start, so the rate may be too high. On HfO₂ the precursor binds by 2.5 eV and stays, and is assumed to be taken up at every collision, which is an upper limit, as any barrier on its way in is left out. Its calculated uptake is within tenfold on the two by all 3 methods. It's over 1 s⁻¹ on both by all 3 methods. Its binding on Cu(111) has these doubts. The bound molecule has a bond far longer than in the gas (N–O, by 22%), so it's only loosely called whole. Its reaction on Cu(111) has these doubts. Its reaction energy is that of a lower form of the product, to which no way was calculated. Its binding on HfO₂ has these doubts. The lowest pose, at -2.86 eV in r²SCAN+rVV10, has one of the molecule's own bonds open. It isn't taken as the bound molecule, as a reaction's path opens such a bond on its way. That can be easy, and a molecule that settles in that pose is held more firmly, and may face higher barriers, than is given. No result was reached for scission of its Hf–NO₃ bond, which might be fast.", "r²SCAN+rVV10": 0.0, "rev-vdW-DF2": 0.0, "optB88-vdW": 0.0}, {"member": "amorphous SiO₂ with 4.1 OH per nm²", "note": "By r²SCAN+rVV10, on Cu(111) the precursor is taken up by reacting (Hf(NO₃)₄ → HfN₄O₁₂*, with its ring open), at about 10^4 s⁻¹. On Cu(111) DFT didn't search for a barrier on the way to that path's start, so the rate may be too high. On SiO₂ the precursor is taken up by reacting (O–H* + Hf(NO₃)₄ → O–Hf(NO₃)₃* + HNO₃), at about 10^1 s⁻¹. Its calculated uptake is at least tenfold faster on Cu(111) by all 3 methods. It's over 1 s⁻¹ on both by r²SCAN+rVV10 and optB88-vdW. Its binding on Cu(111) has these doubts. The bound molecule has a bond far longer than in the gas (N–O, by 22%), so it's only loosely called whole. Its reaction on Cu(111) has these doubts. Its reaction energy is that of a lower form of the product, to which no way was calculated.", "r²SCAN+rVV10": 2.6, "rev-vdW-DF2": 5.0, "optB88-vdW": 2.4}, {"member": "amorphous TiO₂ with 4.1 OH per nm²", "note": "By r²SCAN+rVV10, on Cu(111) the precursor is taken up by reacting (Hf(NO₃)₄ → HfN₄O₁₂*, with its ring open), at about 10^4 s⁻¹. On Cu(111) DFT didn't search for a barrier on the way to that path's start, so the rate may be too high. On TiO₂ the precursor is taken up by reacting (O–H* + Hf(NO₃)₄ → O–Hf(NO₃)₃* + HNO₃), at about 10^4 s⁻¹. Its calculated uptake is within tenfold on the two by r²SCAN+rVV10 and optB88-vdW, but at least tenfold faster on Cu(111) by rev-vdW-DF2. It's over 1 s⁻¹ on both by all 3 methods. Its binding on Cu(111) has these doubts. The bound molecule has a bond far longer than in the gas (N–O, by 22%), so it's only loosely called whole. Its reaction on Cu(111) has these doubts. Its reaction energy is that of a lower form of the product, to which no way was calculated.", "r²SCAN+rVV10": 0.3, "rev-vdW-DF2": 1.0, "optB88-vdW": 0.1}, {"member": "hydroxylated monoclinic ZrO₂(-111), with 4.5 bridging OH per nm²", "note": "By r²SCAN+rVV10, on Cu(111) the precursor is taken up by reacting (Hf(NO₃)₄ → HfN₄O₁₂*, with its ring open), at about 10^4 s⁻¹. On Cu(111) DFT didn't search for a barrier on the way to that path's start, so the rate may be too high. On ZrO₂ the precursor binds by 3.7 eV and stays, and is assumed to be taken up at every collision, which is an upper limit, as any barrier on its way in is left out. On ZrO₂ its bound state already has a bond far longer than in the gas, and so is partly reacted. On ZrO₂ the face has to rearrange to reach its bound state. Its calculated uptake is within tenfold on the two by all 3 methods. It's over 1 s⁻¹ on both by all 3 methods. Its binding on Cu(111) has these doubts. The bound molecule has a bond far longer than in the gas (N–O, by 22%), so it's only loosely called whole. Its reaction on Cu(111) has these doubts. Its reaction energy is that of a lower form of the product, to which no way was calculated. Its binding on ZrO₂ has these doubts. The face has rearranged under the bound molecule, in that 1 of its Zr–O bonds parted. The binding includes that, and no barrier to it was searched for. The bound molecule has a bond far longer than in the gas (Hf–O, by 63%), so it's only loosely called whole. Its binding, and the barriers that count from it, are those of a molecule that has already opened or partly come apart.", "r²SCAN+rVV10": 0.0, "rev-vdW-DF2": 0.0, "optB88-vdW": 0.0}, {"member": "β-Si₃N₄(0001) with 6.0 OH and 6.0 NH per nm²", "note": "By r²SCAN+rVV10, on Cu(111) the precursor is taken up by reacting (Hf(NO₃)₄ → HfN₄O₁₂*, with its ring open), at about 10^4 s⁻¹. On Cu(111) DFT didn't search for a barrier on the way to that path's start, so the rate may be too high. On hydroxylated Si₃N₄ the precursor is taken up by reacting (O–H* + Hf(NO₃)₄ → O–Hf(NO₃)₃* + HNO₃), at about 10^3 s⁻¹. On hydroxylated Si₃N₄ that uptake is an empty site's, but most sites hold the whole molecule, and so react at about 10^2 s⁻¹. Its calculated uptake is at least tenfold faster on Cu(111) by r²SCAN+rVV10 and rev-vdW-DF2, but within tenfold on the two by optB88-vdW. It's over 1 s⁻¹ on both by all 3 methods. Its binding on Cu(111) has these doubts. The bound molecule has a bond far longer than in the gas (N–O, by 22%), so it's only loosely called whole. Its reaction on Cu(111) has these doubts. Its reaction energy is that of a lower form of the product, to which no way was calculated. Its binding on hydroxylated Si₃N₄ has these doubts. One of the face's protons moved to, or well towards, another atom under the bound molecule. The binding includes that, and no barrier to it was searched for.", "r²SCAN+rVV10": 1.0, "rev-vdW-DF2": 3.1, "optB88-vdW": 0.3}]}]}